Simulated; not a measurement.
{"formula": "Mg7Au2", "space_group": "P-3m1", "property": "Mössbauer parameters", "of": {"nucleus": "197Au"}, "method": {"name": "r²SCAN", "program": "dft", "known_error": "Those of linear gold(I) were 11 to 38% too small, and those of square-planar gold(III) up to 1.9 mm/s off, most of all where the measured one is near zero."}, "notes": ["Spin–orbit coupling is left out, which can move the gradients at and beside Au. In our tests it moved some heavy elements' by next to nothing, and Bi's in Bi₂Se₃ by over half.", "The line was fitted to shifts from −1.47 to +2.45 mm/s, so one outside that range may be further off."], "structure": {"cell": {"a": 4.768, "c": 9.084}, "sites": [["Mg", "1a", 0, 0, 0], ["Mg", "2c", 0, 0, 0.3257], ["Mg", "2d", "1/3", "2/3", 0.1586], ["Mg", "2d", "1/3", "2/3", 0.5443], ["Au", "2d", "1/3", "2/3", 0.84]], "relaxed_in": "r²SCAN", "starting_structure": "a calculated one from the Alexandria database"}, "values": {"sites": {"Au": {"isomer_shift_mm_per_s": null, "quadrupole_splitting_mm_per_s": 0.98, "Vzz_1e21_V_per_m2": 9.28, "asymmetry": 0, "Vzz_axis": "along c (towards a neighbouring Mg)"}}}, "ground_state": {"method": "r²SCAN", "program": "dft", "energy_above_hull_meV_per_atom": 75, "magnetic_order": "none"}, "notes_on_the_results": {"notes": ["The parameters are for atoms at rest. Velocities are for the γ ray of 77.3 keV. The splitting has the sign of eQVzz, for the ground level's tabulated quadrupole moment Q of +547 mb (Stone, IAEA, INDC(NDS)-0833, 2021).", "At Au the isomer shift comes out as +5.23 mm/s.", "By Löwdin's projections in the DFT code, Au's d orbitals hold 9.83 electrons, and dxy + dx²−y² − (dxz + dyz)/2 − dz² is −0.01, with z along the axis of Vzz. These counts move charge from anions to cations, so they compare only between sites with like neighbours, and to about 0.03 electron. A positive imbalance makes Vzz more positive, but uneven p orbitals, which aren't counted, often outweigh it.", "The isomer shift is against a source in Pt, from the density at the nucleus by a straight line that is fitted to the measured shifts of 12 sites. It misses those by nearly a fifth of their range, so the shift isn't given as a value."]}, "run_times": {"this_property": ["r²SCAN single point with electric field gradients (9 atoms, 2,601 k-points): 2.0 min on 4 vCPUs (Intel Xeon).", "r²SCAN single point with electric field gradients on a coarser k-mesh as a check (9 atoms, 1,344 k-points): 41 s on 4 vCPUs (Intel Xeon).", "r²SCAN single point (9 atoms, 576 k-points): 19 s on 4 vCPUs (AMD EPYC).", "Together these used 12 vCPU-minutes."]}}